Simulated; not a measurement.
{"formula": "Li3Mn2Cl7", "space_group": "Cmc2_1", "property": "relaxed structure and formation energy", "method": {"name": "r²SCAN+U (U = 1.7 eV on Mn)", "program": "dft", "known_error": "On oxides and halides with a U in our tests, it missed measured formation enthalpies by 0.03 eV per atom and volumes by 1% on average. Its competing phases and elements may have used any of our builds. Put on one zero, their energies agreed within 0.13 meV per atom in nine of ten, but about one magnetic run in fifty ended in another state."}, "notes": ["A learned potential took the relaxation's first steps, and DFT finished it. No distortion of lower symmetry was looked for, except any that an order of spins or orbitals brings, so the crystal may be unstable against one.", "The hull is built from a list of measured and predicted phases of these elements, in the same method. Most of those were relaxed by a learned potential and then loosely by DFT, which in a few left the potential's cell as it was.", "The energies of the metals with a U, and of O₂, F₂ and Cl₂, each have a shift that is fitted to measured formation enthalpies.", "A label such as Li1 counts that element's sites, in the structure's order.", "The formation energy is relative to bcc Li, Mn's fitted energy and Cl₂'s fitted energy.", "In our tests on five chlorides and bromides, the gap in r²SCAN with a U was up to 1.5 eV too narrow.", "r²SCAN+U can choose the wrong magnetic order, or give one to a crystal that really has none."], "structure": {"cell": {"a": 22.607, "b": 6.487, "c": 6.655}, "sites": [["Li", "4a", 0, 0.2335, 0], ["Li", "8b", 0.1989, 0.2742, 0.1069], ["Mn", "8b", 0.1066, 0.2517, 0.538], ["Cl", "4a", 0, 0.1202, 0.6204], ["Cl", "8b", 0.0764, 0.4089, 0.2043], ["Cl", "8b", 0.1384, 0.0779, 0.8561], ["Cl", "8b", 0.2097, 0.3812, 0.4711]], "relaxed_in": "r²SCAN+U (U = 1.7 eV on Mn)", "before_relaxation": {"source": "a calculated one from the Alexandria database", "space_group": "Cmc2_1", "cell": {"a": 22.654, "b": 6.558, "c": 6.662}, "sites": [["Li", "4a", 0, 0.2284, 0], ["Li", "8b", 0.1969, 0.2808, 0.102], ["Mn", "8b", 0.1068, 0.2516, 0.5349], ["Cl", "4a", 0, 0.1253, 0.6174], ["Cl", "8b", 0.0774, 0.4094, 0.2015], ["Cl", "8b", 0.1371, 0.0776, 0.8529], ["Cl", "8b", 0.2097, 0.375, 0.4693]]}}, "values": {"formation_energy_eV_per_atom": -1.817, "energy_above_hull_meV_per_atom": 36, "band_gap_eV": 4.63, "gap_is_direct": false, "least_direct_gap_eV": 4.76, "density_g_per_cm3": 2.58, "volume_Å3_per_atom": 20.33, "magnetic_order": "antiferromagnetic", "kind_of_order_is_decided_in_this_method": true, "net_moment_μB_per_formula_unit": 0.0, "dimensions_of_bonding": 3, "is_polar": true, "nearest_neighbours_Å": {"Li–Cl": 2.42, "Mn–Cl": 2.5}, "neighbours": {"Li1": "4 Cl (1 at 2.43, 2 at 2.48 and 1 at 2.63 Å) [LiCl₄, with angles of 89, 93, 105 and 131°]", "Li2": "6 Cl (4 at 2.42 to 2.53 and 2 at 2.98 to 3.14 Å) [LiCl₆ octahedron, uneven bonds, angles 72 to 112°]", "Mn": "6 Cl at 2.50 to 2.61 Å [MnCl₆ octahedron, angles 86 to 96°]", "Cl1": "2 Li at 2.43 and 2.63 Å and 2 Mn at 2.61 Å", "Cl2 and Cl3": "2 Li (1 at 2.48 to 2.51 and 1 at 2.98 to 3.14 Å) and 2 Mn at 2.50 to 2.56 Å", "Cl4": "3 Li (1 at 2.42, 1 at 2.47 and 1 at 2.53 Å) and 1 Mn at 2.52 Å"}, "shortest_distances_of_other_pairs_Å": {"Li–Mn": 3.55, "Li–Li": 3.98}, "lowest_mixture_of_other_formulas": [{"formula": "Li2MnCl4", "space_group": "Imma", "share_of_atoms": 0.875, "formation_energy_eV_per_atom": -1.883, "structure_is_from": "the Materials Project"}, {"formula": "MnCl2", "space_group": "R-3m", "share_of_atoms": 0.125, "formation_energy_eV_per_atom": -1.637, "structure_is_from": "the Materials Project"}], "energy_above_that_mixture_meV_per_atom": 36}, "notes_on_the_results": {"notes": ["Through its 4 Cl, Li1 shares corners with 4 Li (Li–Cl–Li 113 to 125°) and 8 Mn. Through its 6 Cl, Li2 shares a face with 1 Mn, edges with 2 Mn, and corners with 9 Li (Li–Cl–Li 109 to 127°) and 2 Mn. Through its 6 Cl, Mn shares a face with 1 Li, edges with 2 Li, and corners with 6 Li and 5 Mn (Mn–Cl–Mn 131 to 134°).", "Learned potentials relaxed some other structures of this formula and put them higher, and DFT didn't calculate them. The nearest is in space group I4/mmm, and is estimated to lie about 185 meV per atom higher.", "The relaxed crystal is itself among the listed phases, one from Alexandria.", "Occupations of the d shells' natural orbitals, out of 1 for each spin, with U = 1.7 eV on Mn: Mn, majority 1.00 × 3, 0.99 × 2 and minority 0.10, 0.09, 0.03, 0.02 × 2.", "The band gap is indirect, from the zone-boundary point k = (0.5, 0.5, 0) to the zone-boundary point k = (0.5, 0.5, 0.5). The least direct gap lies at a point near k = (0.72, 0.07, 0). Here k is in the reciprocal axes of the conventional cell."]}, "run_times": {"relaxation_and_ground_state": ["The learned potential PET-OMat, first guess at the structure, which DFT may not use (24 atoms): 11 s on 4 vCPUs (AMD EPYC).", "r²SCAN+U single point, 8 runs (24 atoms, spin-polarised): from 29 s (12 k-points, light settings) to 43 s (20 k-points) on 4 vCPUs (Intel Xeon), summing to 4.7 min.", "r²SCAN+U single point, 19 runs (spin-polarised): from 12 s (48 atoms, 9 k-points, light settings) to 50 s (24 atoms, 100 k-points) on 16 vCPUs, summing to 6.9 min.", "r²SCAN+U relaxation (24 atoms, 20 k-points, spin-polarised, 5 steps): 36 s on 16 vCPUs (Intel Xeon).", "r²SCAN+U single point with band energies, 4 runs (24 atoms, 100 k-points, spin-polarised): from 55 s (bands at 10 k-points) to 1.7 min (bands at 73 k-points) on 16 vCPUs (Intel Xeon), summing to 5.1 min.", "Together these used 3.7 vCPU-hours."]}}